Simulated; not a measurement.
{"formula": "RaAm(PO4)2", "space_group": "C2/c", "property": "electric field gradients and quadrupole couplings", "method": {"name": "r²SCAN", "program": "dft", "known_error": "In our tests on 74 crystals, none a known magnet or with a U, 83 quadrupole couplings lay typically 10% from the measured ones, but small ones can be far off, and in four salts with nearly degenerate d orbitals Fe's Mössbauer splittings were mostly 1.6 to 3 times too large."}, "notes": ["The gradients are for atoms at rest. Vzz is the tensor's principal value of largest size. A coupling is the size of eQVzz/h, for the isotope's tabulated quadrupole moment Q (Stone, IAEA, INDC(NDS)-0833, 2021). A site's number counts its element's sites in the structure's order.", "Spin–orbit coupling is left out, which can move the gradients at and beside Am. In our tests it moved some heavy elements' by next to nothing, and Bi's in Bi₂Se₃ by over half.", "We haven't compared a gradient at Ra with measurement, so the known error doesn't cover it.", "The gradients are those of the magnetic state, whose order, uneven filling of the orbitals or slight distortion can give a site a gradient or an asymmetry that the structure's symmetry forbids. Where it makes a site's atoms differ, the largest is given. An NQR line leaves out the hyperfine field of that order, which would split it.", "The remaining notes are on the crystal's structure and ground state.", "Nearly all the compounds of Am and Ra from which the hull is built are copies of like elements' compounds, so a missing competing phase is likelier than usual.", "A partly filled 5f shell has several states in r²SCAN, and a calculation can end in one that is up to 0.1 eV per atom above the lowest, with another gap and another ranking of the magnetic orders. In our tests against measurement, r²SCAN bound trivalent americium too weakly, by about 0.8 eV for each Am atom, and tetravalent by 0.4. So it can make americium divalent where it really isn't.", "r²SCAN puts the filled 5f levels of americium too high and the empty ones too low, so the real gap may be much wider than r²SCAN's, as it was by 1.5 to 2 eV in our tests of three dioxides.", "r²SCAN can choose the wrong magnetic order, or give one to a crystal that really has none."], "caution": "Some of these results are doubtful; see the notes after them.", "structure": {"cell": {"a": 13.124, "b": 5.345, "c": 9.363, "beta": 103.03}, "sites": [["Ra", "4c", 0.25, 0.25, 0], ["Am", "4e", 0, 0.1924, 0.25], ["P", "8f", 0.0871, 0.2572, 0.6129], ["O", "8f", 0.0285, 0.1908, 0.9104], ["O", "8f", 0.1133, 0.4896, 0.1901], ["O", "8f", 0.1216, 0.272, 0.4652], ["O", "8f", 0.1455, 0.0398, 0.7069]], "relaxed_in": "r²SCAN", "starting_structure": "a guess, made by putting other elements into another crystal's structure, with its cell estimated from like compounds, by learned potentials and a fit to DFT's volumes"}, "values": {"sites": {"Ra": {"Vzz_1e21_V_per_m2": -19.6, "asymmetry": 0.63}, "Am": {"Vzz_1e21_V_per_m2": null}, "P": {"Vzz_1e21_V_per_m2": -0.95, "asymmetry": 0.49}, "O1": {"Vzz_1e21_V_per_m2": 6.84, "asymmetry": 0.67, "Vzz_axis": "towards a neighbouring P", "isotope": "17O", "quadrupole_coupling_size_MHz": 4.23, "highest_NQR_line_MHz": 1.18}, "O2": {"Vzz_1e21_V_per_m2": 8.28, "asymmetry": 0.2, "Vzz_axis": "towards a neighbouring P", "isotope": "17O", "quadrupole_coupling_size_MHz": 5.12, "highest_NQR_line_MHz": 1.53}, "O3": {"Vzz_1e21_V_per_m2": 7.54, "asymmetry": 0.45, "Vzz_axis": "towards a neighbouring P", "isotope": "17O", "quadrupole_coupling_size_MHz": 4.66, "highest_NQR_line_MHz": 1.35}, "O4": {"Vzz_1e21_V_per_m2": 6.72, "asymmetry": 0.74, "Vzz_axis": "at 15° to its shortest bond (to P)", "isotope": "17O", "quadrupole_coupling_size_MHz": 4.16, "highest_NQR_line_MHz": 1.15}}}, "ground_state": {"method": "r²SCAN", "program": "dft", "energy_above_hull_meV_per_atom": 0, "magnetic_order": "ferromagnetic", "kind_of_order_is_decided_in_this_method": false}, "notes_on_the_results": {"notes": ["In 10²¹ V/m², Vzz comes out as −17.7 (asymmetry 0.87) at Am. That isn't given as a value, since the f shell may be partly filled, and this calculation can't be relied on for which of its orbitals are filled.", "By Löwdin's projections, O1's p orbital along the axis of Vzz holds 1.56 electrons, and the two across it 1.74 each on average; O2's p orbital along the axis of Vzz holds 1.53 electrons, and the two across it 1.74 each on average; O3's p orbital along the axis of Vzz holds 1.53 electrons, and the two across it 1.73 each on average. These counts move charge from anions to cations, so they compare only between sites with like neighbours, and to about 0.03 electron. In our tests such counts followed large changes of a gradient, but not always those of about 10%.", "Where the asymmetry is near 1, Vzz's sign and axis say little.", "The remaining notes are on the crystal's structure and ground state.", "The ground state's moments on americium are the spins alone, without the orbital moments that spin–orbit coupling brings. The real moments on americium, and their order, may be quite different, or they may vanish.", "The magnetic order is undecided, since the lowest states are too close to rank with confidence."]}, "run_times": {"this_property": ["r²SCAN single point with electric field gradients (24 atoms, 120 k-points, spin-polarised): 66 s on 16 vCPUs (Intel Xeon).", "r²SCAN single point (24 atoms, 120 k-points, spin-polarised): 70 s on 16 vCPUs (Intel Xeon).", "Together these used 36 vCPU-minutes."]}}